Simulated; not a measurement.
{"formula": "Cu4MgGa2Al2O4(AsO4)4", "space_group": "P1", "property": "electric field gradients and quadrupole couplings", "method": {"name": "r²SCAN+U (U = 3 eV on Cu)", "program": "dft", "known_error": "In our tests on 74 crystals, none a known magnet or with a U, 83 quadrupole couplings lay typically 10% from the measured ones, but small ones can be far off, and in four salts with nearly degenerate d orbitals Fe's Mössbauer splittings were mostly 1.6 to 3 times too large."}, "notes": ["The gradients are for atoms at rest. Vzz is the tensor's principal value of largest size. A coupling is the size of eQVzz/h, for the isotope's tabulated quadrupole moment Q (Stone, IAEA, INDC(NDS)-0833, 2021). A site's number counts its element's sites in the structure's order.", "The gradients are those of the magnetic state, whose order, uneven filling of the orbitals or slight distortion can give a site a gradient or an asymmetry that the structure's symmetry forbids. Where it makes a site's atoms differ, the largest is given. An NQR line leaves out the hyperfine field of that order, which would split it.", "The remaining notes are on the crystal's structure and ground state.", "r²SCAN+U can choose the wrong magnetic order, or give one to a crystal that really has none."], "caution": "Some of these results are doubtful; see the notes after them.", "values": {"sites": {"Cu1": {"Vzz_1e21_V_per_m2": 9.94, "asymmetry": 0.78, "Vzz_axis": "at 86° to its shortest bond (to O)", "isotope": "63Cu", "quadrupole_coupling_size_MHz": 52.9, "highest_NQR_line_MHz": 29.0}, "Cu2": {"Vzz_1e21_V_per_m2": -17.2, "asymmetry": 0.77, "Vzz_axis": "at 88° to its shortest bond (to O)", "isotope": "63Cu", "quadrupole_coupling_size_MHz": 91.4, "highest_NQR_line_MHz": 49.9}, "Cu3": {"Vzz_1e21_V_per_m2": 10.5, "asymmetry": 0.69, "Vzz_axis": "towards a neighbouring O", "isotope": "63Cu", "quadrupole_coupling_size_MHz": 56.0, "highest_NQR_line_MHz": 30.1}, "Cu4": {"Vzz_1e21_V_per_m2": 2.96, "asymmetry": 0.27, "Vzz_axis": "at 77° to its shortest bond (to O)", "isotope": "63Cu", "quadrupole_coupling_size_MHz": 15.7, "highest_NQR_line_MHz": 7.97}, "Mg": {"Vzz_1e21_V_per_m2": 1.99, "asymmetry": 0.24, "isotope": "25Mg", "quadrupole_coupling_size_MHz": 9.59, "highest_NQR_line_MHz": 2.84}, "Ga1": {"Vzz_1e21_V_per_m2": -9.69, "asymmetry": 0.67, "isotope": "69Ga", "quadrupole_coupling_size_MHz": 40.1, "highest_NQR_line_MHz": 21.5}, "Ga2": {"Vzz_1e21_V_per_m2": 3.64, "asymmetry": 0.56, "isotope": "69Ga", "quadrupole_coupling_size_MHz": 15.0, "highest_NQR_line_MHz": 7.9}, "Al1": {"Vzz_1e21_V_per_m2": -2.04, "asymmetry": 0.69, "isotope": "27Al", "quadrupole_coupling_size_MHz": 7.22, "highest_NQR_line_MHz": 2.01}, "Al2": {"Vzz_1e21_V_per_m2": -1.36, "asymmetry": 0.92, "isotope": "27Al", "quadrupole_coupling_size_MHz": 4.82, "highest_NQR_line_MHz": 1.29}, "As1": {"Vzz_1e21_V_per_m2": 8.01, "asymmetry": 0.75, "isotope": "75As", "quadrupole_coupling_size_MHz": 60.2, "highest_NQR_line_MHz": 32.8}, "As2": {"Vzz_1e21_V_per_m2": 3.54, "asymmetry": 0.91, "isotope": "75As", "quadrupole_coupling_size_MHz": 26.6, "highest_NQR_line_MHz": 15.0}, "As3": {"Vzz_1e21_V_per_m2": 5.25, "asymmetry": 0.78, "isotope": "75As", "quadrupole_coupling_size_MHz": 39.5, "highest_NQR_line_MHz": 21.7}, "As4": {"Vzz_1e21_V_per_m2": -3.83, "asymmetry": 0.76, "isotope": "75As", "quadrupole_coupling_size_MHz": 28.8, "highest_NQR_line_MHz": 15.7}, "O1": {"Vzz_1e21_V_per_m2": -7.45, "asymmetry": 0.66, "isotope": "17O", "quadrupole_coupling_size_MHz": 4.61, "highest_NQR_line_MHz": 1.29}, "O2": {"Vzz_1e21_V_per_m2": 7.04, "asymmetry": 0.62, "isotope": "17O", "quadrupole_coupling_size_MHz": 4.36, "highest_NQR_line_MHz": 1.23}, "O3": {"Vzz_1e21_V_per_m2": 12.8, "asymmetry": 0.74, "isotope": "17O", "quadrupole_coupling_size_MHz": 7.89, "highest_NQR_line_MHz": 2.18}, "O4": {"Vzz_1e21_V_per_m2": 13.9, "asymmetry": 0.25, "isotope": "17O", "quadrupole_coupling_size_MHz": 8.59, "highest_NQR_line_MHz": 2.55}, "O5": {"Vzz_1e21_V_per_m2": 12.9, "asymmetry": 0.26, "isotope": "17O", "quadrupole_coupling_size_MHz": 8.02, "highest_NQR_line_MHz": 2.37}, "O6": {"Vzz_1e21_V_per_m2": 12.1, "asymmetry": 0.84, "isotope": "17O", "quadrupole_coupling_size_MHz": 7.46, "highest_NQR_line_MHz": 2.02}, "O7": {"Vzz_1e21_V_per_m2": 14.2, "asymmetry": 0.49, "isotope": "17O", "quadrupole_coupling_size_MHz": 8.8, "highest_NQR_line_MHz": 2.53}, "O8": {"Vzz_1e21_V_per_m2": 11.6, "asymmetry": 0.7, "isotope": "17O", "quadrupole_coupling_size_MHz": 7.19, "highest_NQR_line_MHz": 2.0}, "O9": {"Vzz_1e21_V_per_m2": 14.1, "asymmetry": 0.29, "isotope": "17O", "quadrupole_coupling_size_MHz": 8.73, "highest_NQR_line_MHz": 2.58}, "O10": {"Vzz_1e21_V_per_m2": 12.0, "asymmetry": 0.7, "isotope": "17O", "quadrupole_coupling_size_MHz": 7.42, "highest_NQR_line_MHz": 2.07}, "O11": {"Vzz_1e21_V_per_m2": -6.69, "asymmetry": 0.58, "isotope": "17O", "quadrupole_coupling_size_MHz": 4.14, "highest_NQR_line_MHz": 1.18}, "O12": {"Vzz_1e21_V_per_m2": 5.67, "asymmetry": 0.02, "isotope": "17O", "quadrupole_coupling_size_MHz": 3.51, "highest_NQR_line_MHz": 1.05}, "O13": {"Vzz_1e21_V_per_m2": 11.7, "asymmetry": 0.42, "isotope": "17O", "quadrupole_coupling_size_MHz": 7.27, "highest_NQR_line_MHz": 2.11}, "O14": {"Vzz_1e21_V_per_m2": 14.1, "asymmetry": 0.45, "isotope": "17O", "quadrupole_coupling_size_MHz": 8.7, "highest_NQR_line_MHz": 2.52}, "O15": {"Vzz_1e21_V_per_m2": 12.8, "asymmetry": 0.54, "isotope": "17O", "quadrupole_coupling_size_MHz": 7.94, "highest_NQR_line_MHz": 2.27}, "O16": {"Vzz_1e21_V_per_m2": 12.7, "asymmetry": 0.61, "isotope": "17O", "quadrupole_coupling_size_MHz": 7.87, "highest_NQR_line_MHz": 2.22}, "O17": {"Vzz_1e21_V_per_m2": 13.3, "asymmetry": 0.49, "isotope": "17O", "quadrupole_coupling_size_MHz": 8.26, "highest_NQR_line_MHz": 2.37}, "O18": {"Vzz_1e21_V_per_m2": 12.9, "asymmetry": 0.2, "isotope": "17O", "quadrupole_coupling_size_MHz": 8.01, "highest_NQR_line_MHz": 2.38}, "O19": {"Vzz_1e21_V_per_m2": 12.5, "asymmetry": 0.31, "isotope": "17O", "quadrupole_coupling_size_MHz": 7.72, "highest_NQR_line_MHz": 2.27}, "O20": {"Vzz_1e21_V_per_m2": 13.1, "asymmetry": 0.48, "isotope": "17O", "quadrupole_coupling_size_MHz": 8.09, "highest_NQR_line_MHz": 2.33}}}, "structure": {"cell": {"a": 5.666, "b": 7.515, "c": 10.657, "alpha": 91.34, "beta": 89.06, "gamma": 79.97}, "sites": [["Cu", "1a", 0, 0, 0], ["Cu", "1a", 0.2906, -0.0777, 0.5156], ["Cu", "1a", 0.4855, -0.1067, 0.786], ["Cu", "1a", 0.8131, -0.0832, 0.3158], ["Mg", "1a", 0.8185, 0.7, 0.0719], ["Ga", "1a", 0.4156, 0.5303, 0.9834], ["Ga", "1a", 0.839, 0.2564, 0.4707], ["Al", "1a", 0.3482, 0.2357, 0.3341], ["Al", "1a", 0.9261, 0.5206, 0.8345], ["As", "1a", 0.313, 0.6605, 0.2726], ["As", "1a", 0.4667, 0.1075, 0.0524], ["As", "1a", 0.8174, 0.6693, 0.5587], ["As", "1a", 0.9317, 0.1166, 0.7429], ["O", "1a", 0.1498, 0.1559, 0.4356], ["O", "1a", 0.1022, 0.5925, 0.9548], ["O", "1a", 0.2027, 0.0155, 0.6848], ["O", "1a", 0.3038, 0.4727, 0.3514], ["O", "1a", 0.2838, 0.1803, 0.176], ["O", "1a", 0.3319, -0.0225, 0.9553], ["O", "1a", 0.4234, 0.8201, 0.3528], ["O", "1a", 0.5065, 0.612, 0.1436], ["O", "1a", 0.5383, 0.2857, 0.9782], ["O", "1a", 0.5438, 0.7691, 0.6175], ["O", "1a", 0.6473, 0.1569, 0.3644], ["O", "1a", 0.6512, 0.6254, 0.9051], ["O", "1a", 0.7197, -0.0274, 0.1018], ["O", "1a", 0.7829, 0.5032, 0.4548], ["O", "1a", 0.7445, 0.2091, 0.6315], ["O", "1a", 0.8062, -0.031, 0.8259], ["O", "1a", 0.9541, 0.8191, 0.4853], ["O", "1a", 0.9808, 0.5809, 0.6811], ["O", "1a", 0.9857, 0.2842, 0.8416], ["O", "1a", 1.0359, 0.7293, 0.2153]], "relaxed_in": "r²SCAN+U (U = 3 eV on Cu)", "starting_structure": "a calculated one from the Materials Project"}, "ground_state": {"method": "r²SCAN+U", "program": "dft", "energy_above_hull_meV_per_atom": 73, "magnetic_order": "ferromagnetic", "kind_of_order_is_decided_in_this_method": false}, "notes_on_the_results": {"notes": ["At Mg, Ga1, Ga2, Al1, Al2, As1, As2, As3, As4, O1, O2, O3, O4, O5, O6, O7, O8, O9, O10, O11, O12, O13, O14, O15, O16, O17, O18, O19 and O20, a coarser mesh of k-points may change the gradient by up to a quarter, or by 0.04 × 10²¹ V/m² where it is small.", "Where the asymmetry is near 1, Vzz's sign and axis say little.", "The remaining notes are on the crystal's structure and ground state.", "The crystal's relaxation moved far from the starting structure.", "The magnetic order is undecided, since the lowest states are too close to rank with confidence.", "The electrons with a U may settle in several states, and this is the lowest that a search found in this cell.", "The ground state's Fermi level lies less than 0.1 eV above a gap of about 0.8 eV, with 1 electron between them for every 33 atoms, and less than 0.1 eV below a gap of about 0.4 eV, with 1 hole between them for every 33 atoms.", "The crystal comes out as a metal with its U, which suits insulators: a U favours moments, and an order of charges or orbitals that would open a gap can be missed."]}, "run_times": {"this_property": ["r²SCAN+U single point with electric field gradients, 2 runs (33 atoms, spin-polarised): 5.8 min (140 k-points) and 16 min (240 k-points) on 16 vCPUs (AMD EPYC).", "r²SCAN+U single point (33 atoms, 240 k-points, spin-polarised): 32 min on 16 vCPUs (AMD EPYC).", "Together these used 15 vCPU-hours."]}}